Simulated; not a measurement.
{"formula": "C4H4CuN4O6", "space_group": "Pmna", "property": "altermagnetism and spin splitting", "method": {"name": "r²SCAN+rVV10", "program": "dft", "known_error": "Its classing of a given order agreed with a second analysis for all 137 antiferromagnets in our tests, so it is as sure as the calculated order and structure."}, "notes": ["In the calculated order, spins are parallel out to 5.09 Å, and opposed in all of the Cu–Cu pairs at 6.62 Å and in half at 6.66 Å. The real crystal's pattern can be another.", "The remaining notes are on the crystal's structure and ground state.", "Without a U, the gap in r²SCAN+rVV10 of a compound with moments on an open d shell can be several times too narrow.", "r²SCAN+rVV10 can choose the wrong magnetic order, or give one to a crystal that really has none."], "structure": {"cell": {"a": 6.624, "b": 5.085, "c": 11.557}, "sites": [["Cu", "2a", 0, 0, 0], ["C", "8i", 0.1045, 0.1731, 0.4357], ["O", "4h", 0, 0.0137, 0.8272], ["O", "4h", 0, 0.3309, 0.7015], ["O", "4h", 0, 0.4194, 0.886], ["N", "4e", 0.2941, 0, 0], ["N", "4h", 0, 0.2625, 0.8032], ["H", "8i", 0.19, 0.3102, 0.3836]], "relaxed_in": "r²SCAN+rVV10", "starting_structure": "a measured one from the Crystallography Open Database"}, "values": {"is_altermagnet": false, "largest_spin_moment_within_a_sphere_μB": 0.64, "best_other_order_less_best_altermagnet_meV_per_magnetic_atom": -2.5}, "ground_state": {"method": "r²SCAN+rVV10", "program": "dft", "energy_above_hull_meV_per_atom": 595, "magnetic_order": "antiferromagnetic"}, "notes_on_the_results": {"notes": ["It isn't an altermagnet, since a translation takes one spin's atoms to the other's, which makes the two spins' bands the same at every k-point. Of the orders that were searched, the best altermagnet lies 2.5 meV per Cu higher. The two oppose about the same shares of the near pairs of spins, so a list of orders by those shares may show them as one."]}}